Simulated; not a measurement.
{"formula": "C12H14Cl2N2Pd", "space_group": "P-1", "property": "relaxed structure and formation energy", "method": {"name": "r²SCAN+rVV10", "program": "dft", "known_error": "On molecular and organic crystals with hydrogen in our tests, none with a Hubbard U, it put 14 formation energies 0.1 eV per atom below their measured enthalpies, and made volumes 5% too small, on average. Its competing phases and elements may have used any of our builds. Put on one zero, their energies agreed within 0.13 meV per atom in nine of ten, but about one magnetic run in fifty ended in another state."}, "notes": ["The hull is built from a list of measured and predicted phases of these elements, in the same method. Most of those were relaxed by a learned potential and then loosely by DFT, which in a few left the potential's cell as it was.", "In our tests the cohesive energies of 22 transition metals missed by 0.4 eV per atom on average, and a compound carries its elements' errors in proportion.", "The formation energy leaves out zero-point energy, which matters with so much hydrogen.", "The cohesive energy is relative to free atoms, and not to free molecules.", "An organic compound can lie far above the hull and still keep, since its bonds change only over high barriers.", "The groups are judged by their atoms' distances, and leave out bonds to metals.", "A label such as N1 counts that element's sites, in the structure's order.", "The formation energy is relative to N₂ molecules, H₂ molecules, fcc Pd (ferromagnetic in r²SCAN+rVV10, unlike the real metal; the moments lower that metal by about 10 meV per Pd atom), graphite and Cl₂ molecules.", "Our list of phases has no other structure of this formula, so none was compared.", "In a crystal of molecules, the gap in r²SCAN+rVV10 was typically 35 to 45% narrower than by G₀W₀ in our tests."], "values": {"formation_energy_eV_per_atom": -0.15, "energy_above_hull_meV_per_atom": 185, "cohesive_energy_eV_per_atom": 4.73, "band_gap_eV": 2.73, "gap_is_direct": false, "least_direct_gap_eV": 2.79, "density_g_per_cm3": 1.9, "volume_Å3_per_atom": 10.27, "magnetic_order": "none", "covalent_groups_of_non_metals_per_formula_unit": {"C6H7N": 2}, "dimensions_of_bonding": 0, "is_polar": false, "nearest_neighbours_Å": {"H–C": 1.08, "N–C": 1.34, "N–Pd": 2.02, "Pd–Cl": 2.31}, "neighbours": {"N1 and N2": "2 C at 1.34 to 1.35 Å (120° apart) and 1 Pd at 2.02 to 2.03 Å", "H1, H2, H3, H4, H5, H6, H7, H8, H9, H10, H11, H12, H13 and H14": "1 C at 1.08 to 1.09 Å", "Pd": "2 N at 2.02 and 2.03 Å (178° apart) and 2 Cl at 2.31 and 2.33 Å [PdN₂Cl₂ square]", "C1 and C9": "1 H at 1.08 Å, 1 N at 1.34 Å and 1 C at 1.38 Å (N–C–C 122°)", "C2, C5, C7, C10, C11 and C12": "1 H at 1.08 Å and 2 C at 1.38 to 1.39 Å (C–C–C 118 to 120°)", "C3 and C8": "1 N at 1.35 Å and 2 C at 1.39 to 1.49 Å", "C4 and C6": "3 H at 1.09 Å and 1 C at 1.49 Å", "Cl1 and Cl2": "1 Pd at 2.31 to 2.33 Å"}, "lowest_mixture_of_other_formulas": [{"formula": "NH4Cl", "space_group": "P-43m", "share_of_atoms": 0.387, "formation_energy_eV_per_atom": -0.706, "structure_is_from": "the Materials Project"}, {"formula": "C", "share_of_atoms": 0.339}, {"formula": "CH4", "space_group": "I-43m", "share_of_atoms": 0.242, "formation_energy_eV_per_atom": -0.258, "structure_is_from": "the Materials Project"}, {"formula": "Pd", "share_of_atoms": 0.032}], "energy_above_that_mixture_meV_per_atom": 185}, "structure": {"cell": {"a": 8.262, "b": 8.604, "c": 10.048, "alpha": 90.49, "beta": 94.5, "gamma": 116.5}, "sites": [["N", "2i", 0.0065, 0.4969, 0.2562], ["N", "2i", 0.2869, 0.019, 0.699], ["H", "2i", 0.0295, 0.8625, 0.3953], ["H", "2i", 0.0398, 0.3297, 0.0458], ["H", "2i", 0.0577, 0.0073, 0.8877], ["H", "2i", 0.13, 0.4576, 0.5959], ["H", "2i", 0.2382, 0.5085, -0.0032], ["H", "2i", 0.2342, 0.1863, 0.9836], ["H", "2i", 0.2487, 0.3908, 0.1401], ["H", "2i", 0.2663, 0.9933, 0.2328], ["H", "2i", 0.2483, -0.0117, 0.9622], ["H", "2i", 0.3268, 0.7923, 0.0859], ["H", "2i", 0.3504, 0.9623, 0.5169], ["H", "2i", 0.3987, 0.4117, 0.8388], ["H", "2i", 0.4442, 0.4966, 0.3677], ["H", "2i", 0.4705, 0.7288, 0.5357], ["Pd", "2i", 0.1406, 0.7621, 0.7247], ["C", "2i", 0.0269, 0.3964, 0.6643], ["C", "2i", 0.0627, 0.7823, 0.3301], ["C", "2i", 0.1323, 0.5632, 0.1677], ["C", "2i", 0.167, 0.4415, 0.0816], ["C", "2i", 0.1926, 0.8535, 0.2395], ["C", "2i", 0.2045, 0.0779, 0.9135], ["C", "2i", 0.2272, 0.7427, 0.1585], ["C", "2i", 0.2982, 0.1399, 0.7902], ["C", "2i", 0.3685, 0.0672, 0.586], ["C", "2i", 0.3934, 0.3155, 0.7661], ["C", "2i", 0.4674, 0.2396, 0.5579], ["C", "2i", 0.479, 0.3665, 0.6498], ["Cl", "2i", 0.1156, 0.219, 0.3657], ["Cl", "2i", 0.4027, 0.7481, 0.8116]], "relaxed_in": "r²SCAN+rVV10", "before_relaxation": {"source": "a measured one from the Crystallography Open Database", "space_group": "P-1", "cell": {"a": 8.286, "b": 8.603, "c": 10.786, "alpha": 91.54, "beta": 91.17, "gamma": 116.37}, "sites": [["N", "2i", 0.007, 0.4997, 0.2554], ["N", "2i", 0.2819, 0.0196, 0.6983], ["H", "2i", 0.038, 0.8543, 0.3844], ["H", "2i", 0.0519, 0.3475, 0.0617], ["H", "2i", 0.0892, 0.0149, 0.8968], ["H", "2i", 0.1088, 0.444, 0.6041], ["H", "2i", 0.2172, 0.5049, 0.009], ["H", "2i", 0.242, 0.1822, 0.9619], ["H", "2i", 0.2445, 0.41, 0.1238], ["H", "2i", 0.2506, 0.9746, 0.2334], ["H", "2i", 0.2675, 0.0128, 0.9461], ["H", "2i", 0.3137, 0.7911, 0.1031], ["H", "2i", 0.3385, 0.9766, 0.5306], ["H", "2i", 0.412, 0.393, 0.823], ["H", "2i", 0.4595, 0.5212, 0.3655], ["H", "2i", 0.4917, 0.737, 0.5151], ["Pd", "2i", 0.1369, 0.7603, 0.7255], ["C", "2i", 0.0248, 0.3951, 0.6649], ["C", "2i", 0.0634, 0.7837, 0.3294], ["C", "2i", 0.1304, 0.5688, 0.1683], ["C", "2i", 0.164, 0.4469, 0.083], ["C", "2i", 0.1899, 0.8549, 0.2403], ["C", "2i", 0.2172, 0.0823, 0.9087], ["C", "2i", 0.2251, 0.7449, 0.1613], ["C", "2i", 0.3002, 0.1405, 0.7848], ["C", "2i", 0.3551, 0.0635, 0.5898], ["C", "2i", 0.3976, 0.3095, 0.7615], ["C", "2i", 0.4554, 0.234, 0.5615], ["C", "2i", 0.4758, 0.3617, 0.6502], ["Cl", "2i", 0.1116, 0.2269, 0.363], ["Cl", "2i", 0.39, 0.7494, 0.8107]]}}, "measured": ["Measured at an unlisted temperature: a = 8.286 Å, b = 8.603 Å, c = 10.786 Å, α = 91.54°, β = 91.17° and γ = 116.37° (Biagini et al., Journal of the Chemical Society, Dalton Transactions, 1999; COD 7027182). The relaxed volume is 7.5% smaller. In the measured cell, the relaxed fractional coordinates put every atom but H within 0.12 Å of its measured place, and every H within 0.29 Å. A measured place of H is often rough, above all where it was found with X-rays, which hardly see H and put it too near the atom that it is bonded to."], "notes_on_the_results": {"notes": ["DFT reaches this structure both by itself and after a learned potential has taken the relaxation's first steps. No distortion of lower symmetry was looked for, except any that an order of spins or orbitals brings, so the crystal may be unstable against one.", "Its volume ends 8% smaller and its cell's c ends 7% shorter than in the measured structure from which it began. The calculation leaves out thermal and zero-point expansion.", "The strongest bonds, judged by their lengths, form separate PdC₁₂N₂H₁₄Cl₂ groups, and the shortest contact between those is H–H at 2.31 Å. Between atoms other than H it is C–Cl at 3.30 Å.", "No moments survive from a start with parallel spins.", "The band gap is indirect, from the zone-boundary point k = (−0.5, 0.5, 0.5) to the zone-boundary point k = (0, 0.5, 0). The least direct gap lies at the zone-boundary point k = (−0.5, 0.5, 0.5). Here k is in the reciprocal axes of the conventional cell."]}, "run_times": {"relaxation_and_ground_state": ["The learned potential PET-MAD, first guess at the structure, which DFT may not use (62 atoms): 32 s on 4 vCPUs (AMD EPYC).", "r²SCAN+rVV10 single point, 2 runs (62 atoms, 18 k-points, spin-polarised): 9 to 24 s each on 16 vCPUs.", "r²SCAN+rVV10 relaxation, 5 runs (62 atoms): from 5 s (12 k-points, 2 steps) to 39 s (18 k-points, 13 steps) on 16 vCPUs, summing to 94 s.", "r²SCAN+rVV10 single point with band energies, 3 runs (62 atoms, 18 k-points): from 10 s (bands at 30 k-points) to 29 s (bands at 98 k-points) on 16 vCPUs (AMD EPYC), summing to 53 s.", "Together these used 50 vCPU-minutes."]}}